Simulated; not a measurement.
{"formula": "Sr2CaSbN", "space_group": "P4/mmm", "property": "surface energy and band edges", "of": {"face": "(1 0 0)", "terminations": ["SrCaN, with SrSb at 2.58 Å beneath it as cut", "SrSb, with SrCaN at 2.58 Å beneath it as cut"]}, "method": {"name": "r²SCAN+rVV10 on a slab", "program": "dft"}, "notes": ["The cut breaks 8.0 Ca–Sb (3.65 Å), 8.0 Sr–Sb (3.55 Å) and 4.0 Sr–N (2.58 Å) bonds per nm², for the two new faces together.", "The slab's two sides differ, so its energy and stress are their means, and any pair of numbers is in the order of the terminations.", "The slab is bare and stoichiometric. A learned potential (PET-OMat) chose its cut.", "The values leave out spin–orbit coupling."], "caution": "Some of these results are doubtful; see the notes after them.", "structure": {"cell": {"a": 5.16, "c": 4.865}, "sites": [["Sr", "2e", 0, 0.5, 0.5], ["Ca", "1a", 0, 0, 0], ["Sb", "1c", 0.5, 0.5, 0], ["N", "1b", 0, 0, 0.5]], "relaxed_in": "r²SCAN+rVV10", "starting_structure": "a calculated one from the Alexandria database", "slab": {"atoms": 20, "thickness_A": 20.6, "surface_cell": {"a": 4.87, "b": 5.16, "gamma": 90.0}}}, "values": {"mean_surface_energy_J_per_m2": null, "ionisation_energy_eV": null, "electron_affinity_eV": null}, "ground_state": {"method": "r²SCAN+rVV10", "program": "dft", "energy_above_hull_meV_per_atom": 16, "magnetic_order": "none"}, "notes_on_the_results": {"notes": ["As cut, the slab seems to have an electric field inside, from a polar cut or from charge that passes between its sides, and it wasn't relaxed. Another termination of this face needn't have one. Such a field tilts a slab's levels, and makes its energy depend on its thickness. So its figures are unreliable, and none is given as a value.", "The remaining notes are on the crystal's structure and ground state.", "In r²SCAN+rVV10, a gap as narrow as this crystal's is often half the real one, or less."], "on_the_method": {"known_error": "None applies, since it gives no value."}}, "run_times": {"this_property": ["The learned potential PET-OMat, first guess at the structure, which DFT may not use (5 atoms): 11 s on 4 vCPUs (AMD EPYC).", "The learned potential PET-OMat, screening and relaxations of candidate slabs, 3 runs (at most 128 atoms): from 29 s (1 face) to 3.5 min (12 faces) on 16 vCPUs (AMD EPYC), summing to 4.7 min.", "r²SCAN+rVV10 single point, 9 runs (cell with vacuum): from 20 s (20 atoms, 36 k-points) to 49 s (50 atoms, 18 k-points) on 16 vCPUs (AMD EPYC), summing to 4.7 min.", "r²SCAN+rVV10 single point, 11 runs: from 8 s (5 atoms, 252 k-points) to 47 s (30 atoms, 8 k-points, cell with vacuum) on 4 vCPUs (AMD EPYC), summing to 4.2 min.", "r²SCAN+rVV10 relaxation in a fixed cell, 6 runs (cell with vacuum): from 24 s (20 atoms, 20 k-points, 5 steps) to 79 s (50 atoms, 15 k-points, 6 steps) on 16 vCPUs (AMD EPYC), summing to 4.6 min.", "r²SCAN+rVV10 single point with band energies, 3 runs (cell with vacuum): from 55 s (30 atoms, 24 k-points, bands at 22 k-points) to 1.7 min (50 atoms, 18 k-points, bands at 18 k-points) on 16 vCPUs (AMD EPYC), summing to 3.8 min.", "r²SCAN+rVV10 single point with band energies, 2 runs (5 atoms, bands at 1 k-point): 6 s (128 k-points) and 7 s (108 k-points) on 4 vCPUs (AMD EPYC).", "HSE06 single point (5 atoms, 108 k-points): 10 s on 16 vCPUs (AMD EPYC).", "HSE06 single point, 3 runs (cell with vacuum): from 62 s (20 atoms, 12 k-points) to 2.0 min (30 atoms, 8 k-points) on 16 vCPUs (AMD EPYC), summing to 4.8 min.", "Together these used 6.4 vCPU-hours.", "These runs were for 5 cuts of its faces together."]}}